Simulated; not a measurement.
{"material": "amorphous Ti₀.₈B₀.₂O₁.₃₈N₀.₃₅ on GaN", "family": "amorphous insulators on GaN and silicon carbide", "design": {"channel": "GaN", "host": "Ti", "guest": "B", "share": 0.2, "nitrogen": 0.2}, "what": "one cell of amorphous Ti₀.₈B₀.₂O₁.₃₈N₀.₃₅", "formula": "Ti32B8N14O55", "method": "Quenched from the melt with the learned potential PET-MAD, which also gave the vibrations, and relaxed with its cell in r²SCAN (our DFT code). The gap with vibrations is from one snapshot, so its difference from the gap at rest is noisy. A gap is at Γ. It passes over one filled level for every 20 anions, and up to as many empty ones that are spread over fewer than ten atoms. The optical permittivity is from r²SCAN in VASP.", "check_against_measurements": {"summary": "Barriers for holes were compared with 18 photoemission values from three groups, mostly of simple oxides on GaN. A change of insulator within one group's values was 0.63 eV off, against 1.03 eV for predicting no change, but among the metal oxides alone it was hardly better than predicting no change. Barriers for electrons failed the same check (1.6 eV off, no better than no change), and oxynitrides, the interface's own dipole and the other properties are unchecked.", "properties": {"barrier for holes": {"bar": "missed, with an error in a change of 0.63 eV, where 0.5 was allowed and predicting no change gives 1.03", "least_change_taken_as_resolved": "0.65 eV"}}, "failed": {"barrier for electrons": "an error in a change of 1.63 eV, against a bar of 0.50 and 1.60 for predicting no change"}}, "known_limit": "Against 12 measured cases on GaN and SiC, ten of this method's conduction edges were within about 0.8 eV, as often high as low. MgO's was about 3 eV too low, and that of an oxide of Al and Ti 1.5 eV too high. So a change in the barrier for electrons between insulators was no better than predicting none.", "caveats": ["By our own rule, a cell is partly crystallised if its cations' strongest Bragg peak is over half a perfect crystal's. Glassy ones have 0.15 to 0.4 of it, and some lie between.", "The hybrid's gaps of these glasses can miss those of real films by about 2 eV either way. Silica's is 9.9 eV against a measured 8.9 (Afanas'ev and Stesmans, 2000), and MgO's barriers on GaN are 2.3 eV for holes and 0.1 for electrons, against a measured 1.2 and 2.8 (Supardan and colleagues, 2019)."], "quench_ps": 13.8, "partly_crystallised": false, "gap_ev": {"r2scan": 2.441, "hse06": 3.447, "dielectric_dependent_pbe0": 3.927, "dielectric_dependent_pbe0_with_vibrations": 3.98}, "cations": {"B": {"anions_around": 3.0, "median_bond_angstrom": 1.402}, "Ti": {"anions_around": 5.25, "median_bond_angstrom": 1.926}}, "largest_force_left_ev_angstrom": 0.045, "structure_from_learned_potential": {"lattice_angstrom": [[11.425, 0.0, 0.0], [0.0, 11.425, 0.0], [0.0, 0.0, 11.425]], "sites_fractional": [["Ti", 0.973, 0.5543, 0.7369], ["O", 0.827, 0.5784, 0.4196], ["N", 0.8949, 0.422, 0.6575], ["Ti", 0.0157, 0.8185, 0.1634], ["Ti", 0.9052, 0.595, 0.9827], ["Ti", 0.1376, 0.1851, 0.0706], ["O", 0.934, 0.775, 0.3282], ["Ti", 0.2106, 0.9847, 0.8367], ["Ti", 0.3126, 0.3111, 0.4376], ["O", 0.7975, 0.0056, 0.388], ["B", 0.027, 0.983, 0.5067], ["N", 0.5454, 0.6183, 0.1224], ["O", 0.4592, 0.1334, 0.1169], ["Ti", 0.9267, 0.6954, 0.4717], ["Ti", 0.7059, 0.4075, 0.0744], ["Ti", 0.3958, 0.9976, 0.4424], ["Ti", 0.4713, 0.9588, 0.9886], ["O", 0.0475, 0.8245, 0.0083], ["Ti", 0.6445, 0.6087, 0.8304], ["O", 0.4502, 0.3367, 0.5251], ["O", 0.6872, 0.1587, 0.5516], ["O", 0.6677, 0.7485, 0.7563], ["O", 0.8311, 0.1142, 0.9984], ["Ti", 0.0882, 0.4247, 0.3668], ["O", 0.5503, 0.0157, 0.4034], ["O", 0.8919, 0.6937, 0.1052], ["B", 0.0596, 0.4324, 0.9689], ["O", 0.1803, 0.8259, 0.7813], ["O", 0.3766, 0.8888, 0.5703], ["N", 0.9717, 0.4483, 0.8775], ["N", 0.2566, 0.1436, 0.1776], ["O", 0.1317, 0.7127, 0.2124], ["O", 0.9985, 0.2088, 0.7781], ["O", 0.564, 0.39, 0.1752], ["Ti", 0.7926, 0.8556, 0.3308], ["O", 0.2155, 0.0164, 0.6846], ["O", 0.9699, 0.0511, 0.5873], ["N", 0.7416, 0.5672, 0.9749], ["O", 0.6927, 0.8014, 0.2253], ["Ti", 0.7133, 0.176, 0.9105], ["O", 0.8137, 0.876, 0.9713], ["O", 0.3704, 0.9788, 0.8707], ["N", 0.2112, 0.4297, 0.4946], ["Ti", 0.1841, 0.5749, 0.555], ["Ti", 0.453, 0.5082, 0.2047], ["O", 0.7837, 0.8013, 0.4916], ["N", 0.3619, 0.9519, 0.1179], ["Ti", 0.7126, 0.6578, 0.1355], ["O", 0.4669, 0.7308, 0.4625], ["B", 0.8553, 0.3127, 0.2711], ["O", 0.3111, 0.9105, 0.3437], ["O", 0.6756, 0.5187, 0.7048], ["B", 0.7082, 0.0941, 0.6498], ["O", 0.0632, 0.8694, 0.5389], ["O", 0.1332, 0.9266, 0.1945], ["Ti", 0.268, 0.8389, 0.1996], ["N", 0.7933, 0.3179, 0.1622], ["O", 0.6273, 0.0314, 0.9688], ["O", 0.1218, 0.5653, 0.7027], ["O", 0.611, 0.2642, 0.0113], ["N", 0.3085, 0.1344, 0.4363], ["O", 0.4949, 0.5933, 0.8737], ["Ti", 0.4409, 0.6656, 0.0103], ["O", 0.3896, 0.3754, 0.316], ["O", 0.8458, 0.2129, 0.3409], ["O", 0.8827, 0.9422, 0.1914], ["O", 0.6858, 0.4084, 0.4881], ["O", 0.1623, 0.4858, 0.2454], ["Ti", 0.9336, 0.0679, 0.7393], ["Ti", 0.5889, 0.2132, 0.1649], ["Ti", 0.9434, 0.8488, 0.8889], ["Ti", 0.6742, 0.1146, 0.3988], ["N", 0.9182, 0.4146, 0.3184], ["O", 0.0233, 0.9864, 0.8476], ["B", 0.3769, 0.7711, 0.5306], ["Ti", 0.2034, 0.857, 0.6317], ["O", 0.0198, 0.1472, 0.1779], ["B", 0.3551, 0.0755, 0.1416], ["O", 0.8721, 0.8899, 0.7326], ["Ti", 0.1836, 0.1151, 0.3264], ["O", 0.6729, 0.978, 0.6479], ["O", 0.056, 0.596, 0.4551], ["O", 0.1418, 0.2716, 0.3529], ["B", 0.8339, 0.5086, 0.3144], ["Ti", 0.929, 0.0791, 0.2893], ["O", 0.686, 0.0844, 0.1959], ["Ti", 0.748, 0.8384, 0.6539], ["O", 0.5924, 0.2422, 0.3355], ["N", 0.2758, 0.7097, 0.5646], ["O", 0.3421, 0.5154, 0.0861], ["O", 0.5221, 0.5503, 0.3712], ["O", 0.0787, 0.5421, 0.0256], ["O", 0.3683, 0.6547, 0.2899], ["O", 0.7723, 0.3296, 0.9014], ["Ti", 0.5468, 0.3849, 0.4138], ["O", 0.8777, 0.6485, 0.6268], ["O", 0.2952, 0.7258, 0.0711], ["O", 0.1805, 0.101, 0.95], ["Ti", 0.1989, 0.5887, 0.1295], ["Ti", 0.8892, 0.3216, 0.788], ["B", 0.449, 0.6475, 0.3763], ["N", 0.0457, 0.0325, 0.3922], ["N", 0.7722, 0.1412, 0.751], ["O", 0.1092, 0.3352, 0.0102], ["Ti", 0.7592, 0.9949, 0.0694], ["O", 0.9326, 0.6816, 0.8498], ["N", 0.7556, 0.5356, 0.2212], ["O", 0.5123, 0.8089, 0.982], ["Ti", 0.7753, 0.5004, 0.5805]]}, "structure_after_r2scan": {"lattice_angstrom": [[11.323, -0.172, -0.203], [-0.172, 11.637, -0.351], [-0.203, -0.351, 11.21]], "sites_fractional": [["Ti", 0.9772, 0.5496, 0.746], ["O", 0.8153, 0.5743, 0.4104], ["N", 0.8856, 0.4155, 0.6687], ["Ti", 0.0161, 0.8159, 0.1959], ["Ti", 0.9158, 0.6176, 0.9843], ["Ti", 0.1136, 0.1825, 0.026], ["O", 0.9444, 0.7781, 0.3495], ["Ti", 0.2466, 0.0133, 0.8504], ["Ti", 0.3013, 0.2996, 0.4189], ["O", 0.7865, 0.0046, 0.4023], ["B", 0.0306, 0.0145, 0.5189], ["N", 0.5474, 0.6055, 0.1225], ["O", 0.4496, 0.0989, 0.1115], ["Ti", 0.9209, 0.6805, 0.4774], ["Ti", 0.7024, 0.3884, 0.0812], ["Ti", 0.3886, 0.9866, 0.3943], ["Ti", 0.4756, 0.9609, 0.9801], ["O", 0.0754, 0.8291, 0.0342], ["Ti", 0.6456, 0.6271, 0.8264], ["O", 0.4422, 0.3241, 0.5156], ["O", 0.6826, 0.1641, 0.5673], ["O", 0.6827, 0.764, 0.7618], ["O", 0.8437, 0.1087, 0.0008], ["Ti", 0.0828, 0.4173, 0.3693], ["O", 0.5449, 0.0178, 0.4094], ["O", 0.9015, 0.7021, 0.1266], ["B", 0.052, 0.4426, 0.9882], ["O", 0.1534, 0.8571, 0.7946], ["O", 0.3433, 0.8869, 0.5146], ["N", 0.9618, 0.4614, 0.8933], ["N", 0.2335, 0.1515, 0.1378], ["O", 0.1433, 0.7266, 0.2239], ["O", 0.0008, 0.2291, 0.8195], ["O", 0.5546, 0.3727, 0.1618], ["Ti", 0.7983, 0.8553, 0.3465], ["O", 0.2417, 0.0202, 0.6866], ["O", 0.9886, 0.079, 0.6142], ["N", 0.7471, 0.5995, 0.9643], ["O", 0.698, 0.7795, 0.2443], ["Ti", 0.7188, 0.1645, 0.9201], ["O", 0.8557, 0.8776, 0.9706], ["O", 0.4117, 0.9819, 0.8387], ["N", 0.2197, 0.4335, 0.4875], ["Ti", 0.1847, 0.5702, 0.5666], ["Ti", 0.4511, 0.4898, 0.1897], ["O", 0.797, 0.8001, 0.5089], ["N", 0.3003, 0.9703, 0.0301], ["Ti", 0.7136, 0.6486, 0.136], ["O", 0.4401, 0.7104, 0.4578], ["B", 0.8356, 0.3012, 0.2876], ["O", 0.3655, 0.8957, 0.257], ["O", 0.6706, 0.5265, 0.7017], ["B", 0.7173, 0.0993, 0.6576], ["O", 0.0693, 0.9038, 0.5406], ["O", 0.1339, 0.9428, 0.2245], ["Ti", 0.2531, 0.8593, 0.1402], ["N", 0.7659, 0.2911, 0.1774], ["O", 0.6432, 0.0124, 0.9617], ["O", 0.1271, 0.5442, 0.7133], ["O", 0.5986, 0.2328, 0.0035], ["N", 0.2985, 0.1184, 0.3896], ["O", 0.4927, 0.6112, 0.8663], ["Ti", 0.4396, 0.6621, 0.0116], ["O", 0.3822, 0.3607, 0.3032], ["O", 0.8277, 0.2104, 0.3617], ["O", 0.8789, 0.9318, 0.2073], ["O", 0.6817, 0.4002, 0.4827], ["O", 0.1439, 0.4871, 0.2503], ["Ti", 0.9482, 0.0826, 0.7684], ["Ti", 0.5956, 0.1911, 0.1643], ["Ti", 0.0078, 0.8632, 0.8949], ["Ti", 0.6713, 0.1167, 0.41], ["N", 0.9062, 0.403, 0.3282], ["O", 0.0471, 0.0267, 0.9022], ["B", 0.351, 0.7672, 0.5145], ["Ti", 0.1975, 0.8744, 0.6353], ["O", 0.0078, 0.139, 0.1783], ["B", 0.3277, 0.0816, 0.0971], ["O", 0.9019, 0.9106, 0.7483], ["Ti", 0.1603, 0.1087, 0.2884], ["O", 0.6895, 0.9828, 0.6521], ["O", 0.0502, 0.5856, 0.4675], ["O", 0.1379, 0.2716, 0.3431], ["B", 0.8318, 0.4973, 0.3074], ["Ti", 0.9139, 0.0845, 0.2938], ["O", 0.6888, 0.0707, 0.1939], ["Ti", 0.7684, 0.8525, 0.6695], ["O", 0.5821, 0.23, 0.3309], ["N", 0.262, 0.7173, 0.582], ["O", 0.3374, 0.5111, 0.0735], ["O", 0.5195, 0.5373, 0.3684], ["O", 0.0834, 0.5506, 0.0428], ["O", 0.3487, 0.6063, 0.2854], ["O", 0.7711, 0.3268, 0.927], ["Ti", 0.536, 0.3742, 0.408], ["O", 0.8827, 0.6364, 0.6321], ["O", 0.2905, 0.7174, 0.0628], ["O", 0.2244, 0.1587, 0.908], ["Ti", 0.2132, 0.5915, 0.1593], ["Ti", 0.8807, 0.3264, 0.804], ["B", 0.4339, 0.6198, 0.3751], ["N", 0.0301, 0.0573, 0.4019], ["N", 0.7863, 0.1489, 0.7614], ["O", 0.0877, 0.3409, 0.0266], ["Ti", 0.7797, 0.9798, 0.0586], ["O", 0.9625, 0.6899, 0.854], ["N", 0.7684, 0.5161, 0.1984], ["O", 0.5014, 0.8132, 0.0076], ["Ti", 0.7719, 0.494, 0.5838]]}, "run_times": ["r²SCAN and HSE06 on the channel's crystal in our DFT code (4 atoms): 11 s on 16 vCPUs (Intel Xeon).", "melt, quench and vibrations of the glass with PET-MAD, 6 runs (109 atoms): 2,207 to 2,312 s each on 4 vCPUs (AMD EPYC).", "r²SCAN relaxation of the glass in our DFT code, 6 runs (109 atoms): 179 to 1,024 s each on 16 vCPUs (AMD EPYC, Intel Xeon).", "levels of the glass in our DFT code, once with HSE06 and twice with dielectric-dependent PBE0, 6 runs (109 atoms): 311 to 602 s each on 16 vCPUs (AMD EPYC, Intel Xeon).", "melt and quench of the insulator on the channel with PET-MAD, 10 runs (299 atoms): 1,542 to 3,973 s each on 16 vCPUs (AMD EPYC).", "r²SCAN relaxation of the stack in our DFT code, 10 runs (389 atoms): 421 to 903 s each on 16 vCPUs (AMD EPYC, Intel Xeon)."]}